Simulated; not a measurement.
{"title": "A matched pair for the selective deposition of Ru: Ru(EtCp)₂, with BuCN as the inhibitor, on Cu(111) and on SiOCH", "precursor": "Ru(EtCp)₂ [bis(ethylcyclopentadienyl)ruthenium]", "inhibitor": "BuCN [pentanenitrile]", "series": ["Selective deposition: Ru(EtCp)₂ [bis(ethylcyclopentadienyl)ruthenium], after each inhibitor, on two surfaces. The first is bare Cu(111), and the second is methylated amorphous SiO₂ (a model of SiOCH), with 2.8 Si–CH₃ and 1.4 OH per nm²"], "method": "Plane-wave PAW DFT, on periodic slabs. Learned potentials quenched any glass and proposed the poses and paths, and r²SCAN+rVV10 refined the lowest, so it gives the structures, bond lengths and charges. The other functionals' energies are single points on those structures, with hybrids only where the slab has a gap. A lower pose or path may exist, and only a few sorts of first reaction were searched. On a layer those were up to three sorts at what is left of the surface, and one attack on the inhibitor.", "known_errors": "Such calculations failed our test of whether they predict a measured selectivity. A kinetic rule, which we fixed beforehand, turned their energies into a call of growth on one surface, on the other, or with no selectivity. It was right for 22 of 50 published cases (44%), where always saying “no selectivity” is right for 25. Of the 25 selective cases it got 6 and had 3 backwards, and it called 9 of the other 25 selective. Where all the functionals agreed it was right for 19 of 38. On 24 further cases it got 11, as does that same guess. This tests the slabs, the energies and that rule together, and says nothing of any one energy's accuracy. The simpler comparisons of rates that are given here weren't tested themselves, and neither they nor the methods' agreement should be read as a forecast of whether or where a film grows. Each surface is one small, ideal patch, which is taken to stay as it is. A rate is that of the most reactive site that was found, however scarce, so a face with few such sites can seem as reactive as one with many. Steps, grain boundaries, dirt, later reactions, the precursor's decomposition in the gas and the growth of nuclei are left out, so a ratio of first steps' rates isn't a film's selectivity. This method's transition states missed our check against measurements: r²SCAN+rVV10 put 18 of 19, mostly of small molecules on silicon and metals, lower against the gas than experiments do, and was off by 0.38 eV on average (76% of their mean size, or 3.7 decades in a rate at 250 °C), and rev-vdW-DF2 by 0.30 eV (59%). A second check judged r²SCAN+rVV10's mean errors by pass marks that we fixed beforehand. Its measurements are mostly of small molecules, and its desorptions mostly of weakly bound ones, near 200 K. The 55 free-energy barriers to desorption from metals were 22% off, mostly too high, which passes, but is no better than guessing one value for all (rev-vdW-DF2 was 30% off, mostly too low, and misses). Without Au and Ag r²SCAN+rVV10's error is 32%, which would miss. The 31 on bare oxides and graphite were 18% off, which passes (rev-vdW-DF2 was 29% off, and misses). The 20 prefactors of desorption were 1.5 decades off, mostly too high, which only just passes, but is no better than guessing one value for all. The 16 free-energy barriers to a first reaction on metals were 26% off, mostly too low, which misses (rev-vdW-DF2 was 26% off, mostly too low, and misses). The 14 free-energy barriers to a layer's decomposition on metals were 51% off, mostly too high, which misses, and is no better than guessing one value for all (rev-vdW-DF2 was 50% off, and misses). The worst was four times too high, in a perfect layer that left its fragments no free site, and 3 more layers gave no value. The 10 chances that a precursor reacts at a collision were 4.2 decades off, too high in 8, which misses, and is no better than guessing one value for all (rev-vdW-DF2 was 4.0 decades off, too high in 8, and misses). About half of those references are our estimates from the dose that saturates a face, whereas the calculation is for its best site. The 12 chances that H₂ or CH₄ reacts at a collision with a metal were 1.6 decades off, too high in 12, which passes (rev-vdW-DF2 was 1.0 decades off, too high in 10, and passes). The 43 full layers' densities were 27% off, which misses. On metals the outcome was right for 42 of 43 molecules that react on heating, and 18 of 27 that leave whole, which misses. Another 5 of its slowest cases hadn't ended. No rate was checked for a precursor of Mo, Ru or Hf, on a native oxide, or for any precursor on a layer. The SiOCH slab may not be in its lowest form. ", "definitions": "Energies are electronic ones, in eV, with no zero-point term. A binding energy, a top and a reaction energy count from the surface and the molecule apart, and are negative where they lie lower. A reaction's top is its highest saddle, or what stands in for one, and its products may lie higher still. Its barrier is that top above the whole molecule's bound state, as it's given. No barrier was searched between that state and the gas or a path's start, so the desorption barrier is taken as the binding's size. A reaction's values are those of the site where its path was followed, and its product may lie lower at another. A table of the fastest reaction's rates takes each method's own fastest at each temperature. But on a layer each reaction's way in from the gas was followed too, and gives the top where it's the harder step. A star marks what is bound to the surface, and ·H a molecule or ligand that has taken up a hydrogen.", "rates": {"about": "Rates are by transition-state theory, from each named method's energies on r²SCAN+rVV10's structures, with a value for each temperature. The spread is the range of the methods' logarithms. rev-vdW-DF2 and optB88-vdW are close kin, so their agreement shows little. Gases are ideal, with their translation, rigid rotation, symmetry number and spin. Calculated vibrations are r²SCAN+rVV10's harmonic ones, of the whole molecule and of the surface's light atoms that it engages. A small imaginary one counts as real, and any under 50 cm⁻¹ is raised to that. Estimated vibrations come from a rule of ours, which turns a gas's rigid motions into soft vibrations and is fitted to calculated ones, so their prefactors are only typical ones. On 919 calculated states, most of them outside that fit, it misses the free energy's thermal part by 12% on average (about 13-fold in a rate at 280 °C), and by far more with bulky ligands, so it's shifted to match a like calculated state where there is one. Every site is taken to cover 0.2 nm², to match the calculated one, to ignore its neighbours and to trap each molecule that strikes it while it's empty. Desorption follows from that by detailed balance. “At once” marks a constant over kT/h, about 10¹³ s⁻¹, where this theory fails and no spread is given. A reaction's rate is how fast an unreacted site is converted for good, if that were its only reaction. A product can fall back until its by-product leaves, or until a further step uses it up, which is assumed to take a second. Only the time that a site spends unreacted is counted, so a rate can exceed that step's. An H atom that splits off an arriving molecule on a metal is assumed not to return. The rate includes the wait for a molecule, so it can't exceed the collisions, and methods that all reach that limit may still differ on the barrier. Tunnelling, other conformers and a weakly bound molecule's free gliding are left out, so the spread isn't the whole error. These are single steps on an ideal face, and not rates of growth.", "celsius": [150, 250, 350], "pressures_Pa": {"precursor": 10, "inhibitor": 100}}, "surfaces": {"Cu(111)": {"is": "bare Cu(111)", "work_function_eV": {"r²SCAN+rVV10": 4.93}}, "SiOCH": {"is": "methylated amorphous SiO₂ (a model of SiOCH), with 2.8 Si–CH₃ and 1.4 OH per nm²", "note": "This is one patch of 1.5 nm² of one glass, whose sites differ from each other and from other patches'. It has strained small rings, and hollows about 5 Å deep. Its methyls are all on top, where a real low-k film also has them inside, and often pores.", "slab's_band_edges_from_the_vacuum_eV": {"r²SCAN+rVV10": {"highest_filled": -7.73, "lowest_empty": -1.43}, "HSE06-D3(BJ)": {"highest_filled": -8.57, "lowest_empty": -1.24}}}}, "precursor_on_the_clean_surfaces": {"Cu(111)": {"cell": "0.88 nm², 64 atoms before the gas, 4×4 k-points and 510 eV", "whole_molecule": {"held_by": "no bond or hydrogen bond, going by distances", "shortest_distances_Å": {"its H to the face's Cu": 2.29}, "bader_charge_of_the_bound_molecule_e": -0.06, "binding_energy_eV": {"r²SCAN+rVV10": -1.11, "rev-vdW-DF2": -0.88, "optB88-vdW": -1.16, "spread": "0.28 eV (25%)"}, "vibrations": "calculated", "desorption": {"log10_prefactor_per_second_at_250_C": 16.8, "log10_rate_constant_per_second": {"r²SCAN+rVV10": [4.1, 6.6, 8.2], "rev-vdW-DF2": [6.8, 8.8, 10.0], "optB88-vdW": [3.6, 6.1, 7.8], "spread": [3.2, 2.7, 2.2]}}}, "fastest_reaction_by_r²SCAN+rVV10_at_250_C": {"equation": "Ru(EtCp)₂ → C₁₄H₁₇Ru* + H*, by C–H scission", "doubts": ["Some of these results are doubtful; see the notes after them."], "sort": "scission of one of its C–H bonds", "lengths_at_its_top_Å": {"C–H, parting": 1.61}, "bader_charge_of_the_gas's_atoms_at_its_end_e": -0.65, "barrier_eV": {"r²SCAN+rVV10": 1.07, "rev-vdW-DF2": 1.22, "optB88-vdW": 1.33, "spread": "0.26 eV (24%)"}, "top_eV": {"r²SCAN+rVV10": -0.04, "rev-vdW-DF2": 0.34, "optB88-vdW": 0.17, "spread": "0.38 eV"}, "reaction_energy_eV": {"r²SCAN+rVV10": -1.02, "rev-vdW-DF2": -0.47, "optB88-vdW": -0.62, "spread": "0.55 eV (54%)"}, "vibrations": "calculated and estimated", "log10_prefactor_per_second_at_250_C": 12.4, "notes_on_the_results": {"doubts": ["By r²SCAN+rVV10 at 250 °C its H could return within a second, so its rate holds only if that H is carried off.", "On its path the molecule comes near its periodic image, so the values include that contact."]}}, "log10_rate_of_the_fastest_reaction_per_site_per_second": {"r²SCAN+rVV10": [1.4, 1.3, 1.0], "rev-vdW-DF2": [-2.8, -2.4, -2.1], "optB88-vdW": [-1.5, -0.8, -0.7], "spread": [4.2, 3.7, 3.1]}, "other_reactions": [{"equation": "Ru(EtCp)₂ → Ru(EtCp)* + EtCp*", "doubts": ["Its top is the highest structure on the lowest way through all that DFT's search calculated, and may be no true saddle.", "Some of these results are doubtful; see the notes after them."], "r²SCAN+rVV10": {"top_eV": 0.21, "reaction_energy_eV": -0.8}, "notes_on_the_results": {"doubts": ["At 250 °C its product mostly falls back.", "On its path the molecule comes near its periodic image, so the values include that contact."]}}]}, "SiOCH": {"cell": "1.45 nm², 109 atoms before the gas, 1×1 k-points and 540 eV", "whole_molecule": {"held_by": "no bond or hydrogen bond, going by distances", "shortest_distances_Å": {"its C to the face's H": 2.1}, "bader_charge_of_the_bound_molecule_e": 0.03, "binding_energy_eV": {"r²SCAN+rVV10": -0.84, "rev-vdW-DF2": -0.77, "optB88-vdW": -1.1, "HSE06-D3(BJ)": -0.97, "ωB97M-V": -0.9, "spread": "0.33 eV (39%)"}, "vibrations": "calculated", "desorption": {"log10_prefactor_per_second_at_250_C": 17.3, "log10_rate_constant_per_second": {"r²SCAN+rVV10": [8.6, 10.3, 11.4], "rev-vdW-DF2": [9.3, 10.9, 11.9], "optB88-vdW": [5.5, 7.8, 9.3], "HSE06-D3(BJ)": [7.0, 9.0, 10.3], "ωB97M-V": [7.8, 9.6, 10.8], "spread": [3.8, 3.1, 2.6]}}}, "fastest_reaction_by_r²SCAN+rVV10_at_250_C": {"equation": "O–H* + Ru(EtCp)₂ → O–Ru(EtCp)* + EtCpH", "doubts": ["Some of these results are doubtful; see the notes after them."], "sort": "exchange of its EtCp with the face's O–H", "lengths_at_its_top_Å": {"O–H, parting": 1.24, "H–C, forming": 1.35, "Ru–O, forming": 2.17}, "barrier_eV": {"r²SCAN+rVV10": 2.02, "rev-vdW-DF2": 1.98, "optB88-vdW": 1.91, "HSE06-D3(BJ)": 2.21, "ωB97M-V": 2.35, "spread": "0.44 eV (22%)"}, "top_eV": {"r²SCAN+rVV10": 1.18, "rev-vdW-DF2": 1.2, "optB88-vdW": 0.81, "HSE06-D3(BJ)": 1.24, "ωB97M-V": 1.44, "spread": "0.63 eV (53%)"}, "reaction_energy_with_the_by_product_in_the_gas_eV": {"r²SCAN+rVV10": 1.98, "rev-vdW-DF2": 1.89, "optB88-vdW": 1.57, "HSE06-D3(BJ)": 1.96, "ωB97M-V": 2.02, "spread": "0.45 eV (23%)"}, "desorption_barrier_of_the_by_product_eV": {"r²SCAN+rVV10": 1.73, "rev-vdW-DF2": 1.62, "optB88-vdW": 1.71, "HSE06-D3(BJ)": 1.57, "ωB97M-V": 1.57, "spread": "0.16 eV (9%)"}, "vibrations": "calculated", "log10_prefactor_per_second_at_250_C": 12.2, "notes_on_the_results": {"doubts": ["A stretch of its way has no located saddle, and a higher one may lie there."]}}, "log10_rate_of_the_fastest_reaction_per_site_per_second": {"r²SCAN+rVV10": [-18.6, -14.5, -11.5], "rev-vdW-DF2": [-17.8, -13.6, -10.9], "optB88-vdW": [-13.9, -10.6, -8.3], "HSE06-D3(BJ)": [-18.7, -14.3, -11.4], "ωB97M-V": [-19.5, -15.1, -12.5], "spread": [5.6, 4.5, 4.2]}}}, "inhibitor_on_the_clean_surfaces": {"Cu(111)": {"cell": "0.88 nm², 64 atoms before the gas, 4×4 k-points and 510 eV", "whole_molecule": {"held_by": "1 bond between its N and the face's Cu", "shortest_distances_Å": {"its N to the face's Cu": 1.96}, "bader_charge_of_the_bound_molecule_e": -0.06, "binding_energy_eV": {"r²SCAN+rVV10": -0.94, "rev-vdW-DF2": -0.71, "optB88-vdW": -0.8, "spread": "0.23 eV (24%)"}, "vibrations": "calculated", "desorption": {"log10_prefactor_per_second_at_250_C": 17.1, "log10_rate_constant_per_second": {"r²SCAN+rVV10": [6.9, 8.9, 10.2], "rev-vdW-DF2": [9.7, 11.1, 12.1], "optB88-vdW": [8.6, 10.2, 11.3], "spread": [2.8, 2.2, 1.9]}}}, "fastest_reaction_by_r²SCAN+rVV10_at_250_C": {"equation": "BuCN → C₅H₈N* + H*, by C–H scission", "doubts": ["Some of these results are doubtful; see the notes after them."], "sort": "scission of one of its C–H bonds", "lengths_at_its_top_Å": {"C–H, parting": 1.85}, "bader_charge_of_the_gas's_atoms_at_its_end_e": -0.88, "barrier_eV": {"r²SCAN+rVV10": 1.23, "rev-vdW-DF2": 1.27, "optB88-vdW": 1.33, "spread": "0.10 eV (8%)"}, "top_eV": {"r²SCAN+rVV10": 0.29, "rev-vdW-DF2": 0.56, "optB88-vdW": 0.52, "spread": "0.27 eV (93%)"}, "reaction_energy_eV": {"r²SCAN+rVV10": -0.31, "rev-vdW-DF2": 0.12, "optB88-vdW": 0.1, "spread": "0.43 eV (139%)"}, "vibrations": "calculated", "log10_prefactor_per_second_at_250_C": 13.2, "notes_on_the_results": {"doubts": ["By r²SCAN+rVV10 at 250 °C its H could return within a second, so its rate holds only if that H is carried off."]}}, "log10_rate_of_the_fastest_reaction_per_site_per_second": {"r²SCAN+rVV10": [-0.4, -0.1, 0.2], "rev-vdW-DF2": [-3.7, -2.8, -2.1], "optB88-vdW": [-3.2, -2.4, -1.7], "spread": [3.3, 2.7, 2.3]}}, "SiOCH": {"cell": "1.45 nm², 109 atoms before the gas, 1×1 k-points and 540 eV", "whole_molecule": {"held_by": "1 hydrogen bond between its N and the face's H", "shortest_distances_Å": {"its N to the face's H": 1.79}, "bader_charge_of_the_bound_molecule_e": 0.03, "binding_energy_eV": {"r²SCAN+rVV10": -0.9, "rev-vdW-DF2": -0.86, "optB88-vdW": -1.11, "HSE06-D3(BJ)": -1.0, "ωB97M-V": -0.95, "spread": "0.25 eV (28%)"}, "vibrations": "calculated", "desorption": {"log10_prefactor_per_second_at_250_C": 17.6, "log10_rate_constant_per_second": {"r²SCAN+rVV10": [8.1, 10.0, 11.2], "rev-vdW-DF2": [8.7, 10.4, 11.5], "optB88-vdW": [5.6, 7.9, 9.5], "HSE06-D3(BJ)": [7.0, 9.0, 10.4], "ωB97M-V": [7.5, 9.5, 10.8], "spread": [3.1, 2.5, 2.0]}}}, "fastest_reaction_by_r²SCAN+rVV10_at_250_C": {"equation": "O–H* + BuCN → O–(BuCN·H)*", "doubts": ["Some of these results are doubtful; see the notes after them."], "sort": "addition of the face's O–H across its C≡N bond", "lengths_at_its_top_Å": {"O–H, parting": 1.67, "H–N, forming": 1.08, "C–O, forming": 2.19}, "bader_charge_of_the_gas's_atoms_at_its_end_e": 0.26, "barrier_eV": {"r²SCAN+rVV10": 2.13, "rev-vdW-DF2": 2.0, "optB88-vdW": 2.05, "HSE06-D3(BJ)": 2.3, "ωB97M-V": 2.36, "spread": "0.36 eV (17%)"}, "top_eV": {"r²SCAN+rVV10": 1.23, "rev-vdW-DF2": 1.14, "optB88-vdW": 0.94, "HSE06-D3(BJ)": 1.3, "ωB97M-V": 1.4, "spread": "0.46 eV (37%)"}, "reaction_energy_eV": {"r²SCAN+rVV10": -0.76, "rev-vdW-DF2": -0.66, "optB88-vdW": -0.83, "HSE06-D3(BJ)": -0.83, "ωB97M-V": -0.66, "spread": "0.17 eV (22%)"}, "vibrations": "calculated", "log10_prefactor_per_second_at_250_C": 12.4, "notes_on_the_results": {"doubts": ["Its reaction energy is that of a lower form of the product, to which no way was calculated."]}}, "log10_rate_of_the_fastest_reaction_per_site_per_second": {"r²SCAN+rVV10": [-14.7, -11.9, -10.0], "rev-vdW-DF2": [-13.7, -11.1, -9.7], "optB88-vdW": [-11.5, -9.1, -8.3], "HSE06-D3(BJ)": [-15.5, -12.6, -10.5], "ωB97M-V": [-16.8, -13.6, -11.4], "spread": [5.3, 4.5, 3.1]}}}, "inhibitor_layers": {"Cu(111)": {"form": "a layer of C₅H₈N from BuCN, held by N–Cu bonds (BuCN → C₅H₈N* + ½ H₂)", "molecules_in_the_cell": 9, "molecules_per_nm2": 6.1, "height_Å": 8.2, "bonds_to_the_face": {"N–Cu": {"for_each_molecule": 3.0, "mean_Å": 2.05}}, "share_of_the_face_hidden_from_above": 1.0, "widest_opening_from_above_Å": 0.0, "widest_opening_with_one_missing_Å": 1.6, "energy_of_adding_the_first_eV": {"r²SCAN+rVV10": -0.04, "rev-vdW-DF2": 0.28, "optB88-vdW": 0.24, "spread": "0.32 eV"}, "notes_on_the_results": {"doubts": ["By r²SCAN+rVV10 this form wouldn't be taken up in 100 s at 100 Pa and then stay for a second, between 100 and 300 °C, so the layer may not form.", "At 200 °C, with the inhibitor at 100 Pa and what it gives off at 0.1 Pa, this layer's free energy is about 4.0 eV a cell above that of the clean face, by r²SCAN+rVV10 and a lone molecule's thermal terms. So it would fill only with more of the inhibitor, or less of that gas."]}}, "SiOCH": {"no_layer": "No layer was built, since by r²SCAN+rVV10 the whole molecule leaves within a second even at 100 °C, and no reaction that was found would leave a lasting product within an hour at 1 kPa and up to 400 °C."}}, "precursor_on_a_full_layer": {"Cu(111)": "It wasn't calculated, since this layer isn't shown to stay at any of these temperatures, by any of the methods."}, "precursor_on_a_layer_with_one_molecule_missing": {"Cu(111)": "It wasn't calculated, since this layer isn't shown to stay at any of these temperatures, by any of the methods."}, "comparison": {"about": "These are calculated steps on ideal slabs, and no forecast of whether or where a film grows, even where the methods agree. A rule that we built on such steps called 22 of 50 published cases of selective deposition rightly (44%), where always saying “no selectivity” gets 25. What follows comes from the same states as the rates above. The precursor's uptake is how often an empty site gains it for at least a second. Where the bound molecule stays that long, every collision is assumed to count, less any that a calculated saddle before that state turns back. Otherwise it's the collisions times the chance of its likeliest reaction that leaves its central atom there. It has a range where a product can fall back or carry that atom off, or where the whole molecule, if it ignored its neighbours, would fill most sites but leaves within a second, as the further step that uses that state up takes a second or no time. Where r²SCAN+rVV10 has a by-product leave within that second, its calculated exit is the further step, and gives no range. By our own criterion the inhibitor stays where a lone molecule takes the layer's form within 100 s at 100 Pa, and then can't return to the gas within a second. A form that loses an H to a metal, or an acidic one to a bare metallic nitride's N or a metal's adsorbed O (whose hop to the metal is assumed), stays instead unless it's over 0.2 eV uphill in free energy, with that H adsorbed or gone as H₂ at 0.1 Pa, and always where we lack the H's energy. The layer is then taken to be complete, unless heat removes one of its molecules, or takes one over the top of a scission on a metal (other than a β hydrogen's), within a second, which may only thin it, and the precursor then has no rate. Nor has it where a form that wouldn't last crosses such a top, or loses one of two fragments other than H, sooner than it returns to the gas. Otherwise, where no form stays the surface is taken to be clean, though a few molecules may still break there, and where only another form does, whose layer wasn't calculated, the precursor has no rate. A layer is full by our own cut-off on what a further molecule gains, and a missing molecule's site is as it was before the inhibitor came. Further bonds, cross-links and reactions of a molecule's leftover ligands are left out, and only a few sorts of loss were searched. A form that has given off a by-product is assumed not to return, though on a hydroxylated oxide it might, by taking a neighbouring OH's proton.", "the_inhibitor's_fate": {"Cu(111)": {"r²SCAN+rVV10": ["doesn't stay", "doesn't stay", "doesn't stay"], "rev-vdW-DF2": ["doesn't stay", "doesn't stay", "doesn't stay"], "optB88-vdW": ["doesn't stay", "doesn't stay", "doesn't stay"]}, "SiOCH": {"r²SCAN+rVV10": ["reacts too slowly to stay", "reacts too slowly to stay", "reacts too slowly to stay"], "rev-vdW-DF2": ["reacts too slowly to stay", "reacts too slowly to stay", "doesn't stay"], "optB88-vdW": ["reacts too slowly to stay", "reacts too slowly to stay", "doesn't stay"], "HSE06-D3(BJ)": ["reacts too slowly to stay", "reacts too slowly to stay", "reacts too slowly to stay"], "ωB97M-V": ["reacts too slowly to stay", "reacts too slowly to stay", "reacts too slowly to stay"]}}, "log10_of_the_precursor's_uptake_on_Cu(111)_over_that_on_SiOCH": {"without the inhibitor": {"r²SCAN+rVV10": ["16.4 to 22.8", 15.8, 12.6], "rev-vdW-DF2": ["12.1 to 15.0", 11.2, 8.9], "optB88-vdW": ["9.4 to 18.1", 9.8, 7.6], "spread": [7.8, 6.0, 5.0]}}, "at_250_C": {"the inhibitor": "By r²SCAN+rVV10, on Cu(111) the inhibitor doesn't stay, and on SiOCH it reacts too slowly to stay.", "without the inhibitor": "By r²SCAN+rVV10, on Cu(111) the precursor is taken up by reacting (Ru(EtCp)₂ → C₁₄H₁₇Ru* + H*, by C–H scission), at about 10^1 s⁻¹. On Cu(111) that holds only if the H that it loses doesn't return. On SiOCH the precursor is taken up by reacting (O–H* + Ru(EtCp)₂ → O–Ru(EtCp)* + EtCpH), at under 10^-10 s⁻¹. On SiOCH part of that reaction's way has no calculated top, so the rate may be too high. Its calculated uptake is at least tenfold faster on Cu(111) by all 3 methods."}}, "run_times": {"about": "Measured hours of all the calculations that this pair draws on, most of which other records share. A card is a GPU.", "programs": ["dft", "dft", "PET-MAD-S 1.6.0", "simple-dftd3 1.7"], "r²SCAN+rVV10": {"core_hours": 1099.27, "card_hours": 0.04}, "rev-vdW-DF2": {"core_hours": 80.55}, "optB88-vdW": {"core_hours": 68.04}, "HSE06-D3(BJ)": {"core_hours": 13.1, "card_hours": 0.03}, "ωB97M-V": {"core_hours": 15.08, "card_hours": 0.08}, "searches, and other runs": {"core_hours": 295.2, "card_hours": 0.14}}}